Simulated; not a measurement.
{"material": "amorphous Ge₂₅Sb₁₈Se₅₇", "nominal_atomic_percent": {"Ge": 25.0, "Sb": 18.0, "Se": 57.0}, "how_its_cells_were_made": "A learned potential (a NEP) cooled 6 melts of about 100 atoms (starting temperature 1200 K) at 0.7 K/ps, under 0.3 GPa, and another, PET-MAD, annealed them. VASP, in r²SCAN+rVV10 without spin, then relaxed each glass's atoms and volume at 0 K. The melts were cooled under a load, which was chosen to bring six trial glasses near their measured densities. So fast a quench leaves more disorder than a real glass has, and the composition may really crystallise or unmix.", "cell": "Number 4 of 6. One cell's values scatter about the glass's.", "atoms_in_the_cell": {"Ge": 25, "Sb": 18, "Se": 57}, "structure": {"method": "A learned potential's quench, last relaxed in r²SCAN+rVV10 by our DFT code.", "cubic_cell_side_angstrom": 14.282, "positions_angstrom": {"Ge": [[11.79, 12.43, 10.5], [1.39, 10.64, 2.07], [13.71, 9.23, 13.12], [2.72, 7.92, 4.08], [9.17, 8.1, 5.19], [6.91, 12.45, 7.47], [5.13, 10.73, 3.1], [0.87, 14.08, 11.34], [4.93, 6.49, 12.56], [3.04, 8.41, 0.24], [5.5, 2.03, 8.6], [0.32, 6.59, 11.06], [10.3, 13.63, 7.29], [7.01, 12.72, 1.17], [3.2, 3.76, 5.47], [0.5, 10.71, 10.04], [8.96, 9.15, 1.96], [8.75, 3.46, 0.63], [6.28, 1.24, 13.45], [11.11, 11.31, 4.57], [1.35, 13.57, 0.14], [10.46, 4.22, 4.75], [9.91, 11.82, 13.62], [6.47, 3.78, 5.4], [1.92, 2.12, 3.92]], "Sb": [[13.24, 14.27, 5.13], [14.24, 6.17, 6.15], [0.83, 2.16, 8.39], [6.92, 5.73, 7.19], [2.21, 4.61, 10.99], [12.86, 8.71, 6.3], [11.98, 4.29, 9.0], [3.61, 12.08, 8.45], [6.09, 9.08, 8.6], [10.27, 4.91, 11.28], [8.0, 8.62, 12.57], [8.17, 5.97, 1.71], [10.3, 7.98, 7.55], [7.66, 3.58, 10.75], [12.04, 4.54, 0.59], [3.48, 0.1, 1.59], [4.68, 3.88, 0.78], [1.92, 7.53, 7.86]], "Se": [[13.08, 6.72, 9.14], [1.14, 6.16, 3.83], [9.15, 13.58, 0.79], [13.66, 13.58, 9.53], [11.56, 11.61, 6.89], [11.71, 13.11, 12.75], [14.08, 12.29, 1.5], [6.71, 2.05, 1.41], [2.27, 2.61, 1.56], [11.57, 1.26, 6.7], [8.85, 10.43, 4.35], [1.88, 12.24, 12.43], [10.67, 3.0, 2.2], [4.87, 4.62, 3.83], [9.53, 5.45, 7.23], [4.32, 7.83, 2.34], [12.41, 9.47, 3.83], [10.19, 6.53, 3.6], [5.77, 13.78, 9.13], [7.66, 7.61, 10.21], [13.7, 2.98, 10.42], [11.44, 3.13, 12.72], [2.33, 4.28, 8.36], [1.81, 10.14, 4.36], [10.82, 10.11, 0.64], [2.93, 5.91, 13.75], [2.42, 14.05, 3.97], [5.08, 11.36, 6.38], [3.84, 7.64, 6.17], [8.15, 1.37, 12.02], [1.26, 10.08, 7.7], [4.53, 10.43, 10.22], [4.29, 2.38, 12.88], [6.04, 13.19, 3.22], [9.89, 13.59, 9.62], [8.39, 2.89, 4.46], [0.62, 8.58, 1.12], [13.1, 6.8, 12.88], [5.05, 1.93, 6.08], [6.88, 7.53, 5.23], [6.87, 10.34, 1.14], [2.49, 0.98, 10.06], [8.27, 13.75, 6.05], [0.15, 1.02, 13.24], [11.31, 13.41, 3.51], [5.37, 8.79, 12.93], [13.77, 2.25, 4.0], [12.28, 10.14, 10.17], [4.37, 5.96, 10.33], [3.5, 11.33, 1.18], [5.68, 13.23, 13.53], [10.23, 6.41, 0.15], [7.92, 2.53, 8.35], [1.39, 8.72, 11.42], [6.79, 5.3, 13.43], [8.1, 10.7, 8.49], [8.4, 11.12, 11.92]]}}, "density": {"method": "The volume that VASP's r²SCAN+rVV10 gave after the learned potential's quench.", "known_error": "It was about 4% under the measured density in 32 chalcogenide glasses and films.", "g_per_cm3": 4.85}, "thermal_conductivity": {"method": "Calculated by the harmonic theory of Allen and Feldman, in r²SCAN+rVV10 without spin, by our plane-wave PAW DFT code. That relaxed the cell's atoms again at its volume, to 0.003 eV/Å, and found its force constants by perturbation theory, at 300 eV and Γ. They were interpolated to 4×4×4 wavevectors, with the long-ranged forces of the Born charges. A mode's diffusivity sums its couplings to the others by the heat flux, and we gave that sum's delta function a Gaussian's standard deviation of 0.38 meV, which is four spacings of the lower half of the modes. The modes have Bose–Einstein statistics, and the structure is frozen at every temperature. Anharmonicity, the long free paths of sound waves, any electrons' heat and a film's interfaces are left out.", "known_error": "It usually reads low, and it failed its check on changes. For about 35 chalcogenide glasses and films at room temperature, it gave a median of about 0.75 of the measured value, and 0.6 to 1.15 for eight in ten. Most bulk selenides read about 0.7, as did Ge₂Sb₂Te₅, the best-measured film, while one laboratory's films and two Te-rich glasses mostly read high. It followed the changes among bulk Ge–Ga–Se glasses, but among like tellurides it did worse than assuming none. Other temperatures are unchecked, and many such glasses soften or crystallise below 600 K.", "at_300_k_w_per_m_k": 0.16, "along_x_y_and_z_at_300_k_w_per_m_k": [0.159, 0.157, 0.164], "by_temperature_w_per_m_k": {"100 K": 0.144, "150 K": 0.153, "200 K": 0.157, "250 K": 0.159, "300 K": 0.16, "400 K": 0.161, "500 K": 0.162, "600 K": 0.162}}, "dielectric_response": {"method": "Perturbation theory in r²SCAN+rVV10 by our DFT code, on one shifted k-point, with the ions' part from the harmonic modes at Γ. One soft mode can dominate that part in a cell.", "known_error": "These weren't checked against measurements, and defect levels in a quenched cell's gap can inflate them. In 99 chalcogenide cells the electronic constant was a median 6% above that of a method in VASP, and the static one 9%. In this cell, the program warned that the k-points may be too few for this response.", "electronic_dielectric_constant": 9.39, "static_dielectric_constant": 19.2, "mean_born_charges_e": {"Ge": 2.36, "Sb": 2.2, "Se": -1.73}}, "run_times": ["r²SCAN+rVV10 relaxation, perturbation theory with a field and Allen–Feldman sums in our DFT code (100 atoms): 1,168 s on 16 vCPUs (AMD EPYC)."]}